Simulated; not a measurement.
{"formula": "CeNi2Si2", "space_group": "I4/mmm", "property": "plasma frequency and Fermi velocity", "method": {"name": "r²SCAN", "program": "The DFT code and BoltzTraP2 26.3.1", "known_error": "In our tests on 28 metals, its plasma frequencies missed the measured ones by 13% in the median and were mostly too high, most of all in the magnets Fe and FeSn, at 1.7 and 2.6 times the measured."}, "notes": ["BoltzTraP2 interpolated the bands from 264 irreducible k-points. The sums over the Fermi surface are at 300 K, without spin–orbit coupling. The plasma frequency is Drude's, unscreened. All electrons are taken to have one mean free path λ, which isn't calculated. Correlations that make electrons heavier are left out.", "These are the figures of the magnetic order that is given, and can change much with that order.", "Where Ce's 4f states lie at the Fermi level, their correlation can make the real velocity and plasma frequency far lower.", "The remaining notes are on the crystal's structure and ground state.", "A real form can lie above another if it is made at high pressure or temperature. DFT can also misrank two forms, as r²SCAN puts rutile above anatase, and hcp Co above bcc.", "r²SCAN leaves the 4f electron of trivalent Ce at the Fermi level, which can make an insulator a metal. A partly filled 4f shell has several states in r²SCAN, and a calculation can end in one that is up to 0.1 eV per atom above the lowest.", "r²SCAN can give a metal moments that are too large, or that the real one lacks, and can choose the wrong order."], "caution": "The crystal's structure or ground state is in some doubt; see the notes after the results.", "structure": {"cell": {"a": 4.031, "c": 9.452}, "sites": [["Ce", "2a", 0, 0, 0], ["Ni", "4d", 0, 0.5, 0.25], ["Si", "4e", 0, 0, 0.3704]], "relaxed_in": "r²SCAN", "starting_structure": "a measured one from the Crystallography Open Database"}, "values": {"plasma_frequency_eV": 3.51, "rms_fermi_velocity_1e5_m_per_s": 3.28, "resistivity_times_mean_free_path_1e-16_ohm_m2": 14.9, "lowest_plasma_frequency_eV": 3.26, "highest_plasma_frequency_eV": 3.97, "resistivity_times_mean_free_path_along_best_axis_1e-16_ohm_m2": 11.8, "resistivity_times_mean_free_path_along_worst_axis_1e-16_ohm_m2": 17.1, "spin_polarisation_of_current_percent": -50}, "ground_state": {"method": "r²SCAN", "program": "dft", "energy_above_hull_meV_per_atom": 15, "magnetic_order": "ferromagnetic"}, "notes_on_the_results": {"notes": ["The plasma frequency is 3.26 eV in the ab plane and 3.97 along c, with a root mean square of 3.51.", "The resistivity times λ is 17.1 × 10⁻¹⁶ Ω m² in the ab plane and 11.8 along c, with a harmonic mean of 14.9.", "The mean plasma frequency is 1.75 eV for the majority spin and 3.04 eV for the minority spin, which add in squares. In these sums the two spins have 0.32 and 0.35 states per eV and atom, with root-mean-square velocities of 2.37 and 3.95 × 10⁵ m/s. With one relaxation time, the current's spin polarisation is 50%, in favour of the minority spin.", "The remaining notes are on the crystal's structure and ground state.", "The crystal lies 15 meV per atom above another structure of this formula, one built by analogy with a form of CePt₂Si₂, in space group P4/nmm."]}, "run_times": {"this_property": ["r²SCAN single point with band energies (5 atoms, 1,152 k-points, bands at 100 k-points, spin-polarised): 1.7 min on 4 vCPUs (AMD EPYC).", "r²SCAN single point with band energies, 2 runs (5 atoms, 1,152 k-points, spin-polarised): 24 s (bands at 264 k-points) and 25 s (bands at 320 k-points) on 16 vCPUs (AMD EPYC).", "BoltzTraP2, band interpolation and Boltzmann transport, 2 runs (5 atoms, 12 bands): 12 s (264 irreducible k-points) and 13 s (100 irreducible k-points) on 4 vCPUs (AMD EPYC).", "Together these used 22 vCPU-minutes."]}}